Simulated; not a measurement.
{"formula": "C6H16N2S4W", "space_group": "P-1", "property": "refractive index and optical absorption", "method": {"name": "r²SCAN+rVV10 by independent particles, moved to HSE06's gap, without excitons, local fields, phonons or spin–orbit coupling", "program": "dft", "known_error": "In our tests on three crystals of molecules or rare-gas atoms the refractive index was 6 to 9% too high, partly because their relaxed cells are denser than the measured ones."}, "notes": ["If p, d or f levels of W form a band edge, spin–orbit coupling mixes them, which can brighten a weak or forbidden transition, though not one that parity forbids, and can shrink the spread between polarisations.", "The onsets rest on HSE06's gap, which is too narrow in such crystals, and leave out excitons, which lower a real edge and so take back much of that error, or reverse it. In our two tests, that gap lay 0.3 and 0.4 eV above the measured edge of absorption.", "Coordinates of k are in the reciprocal axes of the conventional cell.", "The remaining notes are on the crystal's structure and ground state.", "In a crystal of molecules, the gap in r²SCAN+rVV10 was typically 35 to 45% narrower than by G₀W₀ in our tests."], "values": {"refractive_index_at_long_wavelengths": 2.0, "electronic_permittivity": 4.02, "refractive_index_at_589_nm": 2.12, "refractive_index_at_589_nm_by_polarisation": {"at 17° from b": 2.09, "at 20° from c": 2.11, "at 15° from a": 2.15}, "birefringence_at_long_wavelengths": 0.041, "birefringence_at_589_nm": 0.066, "abbe_number": 10, "onset_of_direct_absorption_at_1_per_μm_eV": 3.31, "onset_above_band_gap_eV": 0.14, "onset_of_direct_absorption_at_10_per_μm_eV": 3.37, "direct_absorption_at_589_nm_per_μm": 0, "efficiency_of_an_ideal_solar_cell_0.5_μm_thick_by_direct_absorption_percent": 2.3}, "structure": {"cell": {"a": 6.966, "b": 9.64, "c": 10.409, "alpha": 109, "beta": 91.93, "gamma": 106.44}, "sites": [["N", "2i", 0.1682, 0.2582, 0.003], ["N", "2i", 0.3055, 0.6813, 0.4477], ["H", "2i", 0.0903, 0.2799, 0.0864], ["H", "2i", 0.1041, 0.1036, 0.2053], ["H", "2i", 0.1273, 0.3087, 0.9375], ["H", "2i", 0.1493, 0.927, 0.1781], ["H", "2i", 0.1711, 0.6757, 0.3975], ["H", "2i", 0.2167, 0.0881, 0.839], ["H", "2i", 0.2248, 0.9047, 0.9449], ["H", "2i", 0.2299, 0.945, 0.5683], ["H", "2i", 0.3196, 0.3136, 0.039], ["H", "2i", 0.2721, 0.6512, 0.5325], ["H", "2i", 0.3234, 0.878, 0.3194], ["H", "2i", 0.3733, 0.0857, 0.0595], ["H", "2i", 0.3607, 0.598, 0.3848], ["H", "2i", 0.3775, 0.9152, 0.6921], ["H", "2i", 0.4024, 0.1699, 0.4754], ["H", "2i", 0.4723, 0.1954, 0.717], ["W", "2i", 0.2481, 0.542, 0.7779], ["C", "2i", 0.0912, 0.9923, 0.1267], ["C", "2i", 0.1328, 0.0893, 0.9258], ["C", "2i", 0.2177, 0.0159, 0.014], ["C", "2i", 0.3839, 0.9505, 0.6021], ["C", "2i", 0.4541, 0.839, 0.4878], ["C", "2i", 0.4739, 0.8858, 0.3617], ["S", "2i", 0.0409, 0.6449, 0.7079], ["S", "2i", 0.1132, 0.2888, 0.6966], ["S", "2i", 0.3058, 0.6291, 1.0022], ["S", "2i", 0.4686, 0.3883, 0.3035]], "relaxed_in": "r²SCAN+rVV10", "starting_structure": "a measured one from the Crystallography Open Database"}, "ground_state": {"method": "r²SCAN+rVV10", "program": "dft", "energy_above_hull_meV_per_atom": 43, "magnetic_order": "none"}, "notes_on_the_results": {"notes": ["Every transition is moved up by 0.63 eV, which makes the least direct gap 3.16 eV, as in HSE06. That is also its band gap.", "The transition across r²SCAN+rVV10's least direct gap, at the zone-boundary point k = (0, 0.5, 0), is forbidden or nearly so: its Kane energy 2|p|²/m is under 0.01 eV. The first transition at that point whose mean Kane energy is 1 eV or more lies 0.22 eV higher.", "Some polarisation reaches 1 per μm at 3.26 eV, and at 3.40 eV all of them do, a spread of 0.14 eV. The first polarisation lies nearly perpendicular to the bc plane and the last at 23° from b, 77° apart.", "Up to 10 eV, the mean ε₂, smoothed by 0.1 eV, has peaks of 4.9 at 3.6 eV, 5.8 at 4.8 eV, 2.7 at 6.0 eV and 4.5 at 7.4 eV.", "Sunlight (AM1.5G) offers 1.2 mA/cm² above the band gap of 3.16 eV, of which a film 500 nm thick on a mirror, with no reflection at its front, absorbs 0.9. With only the radiative loss of a perfect absorber with that gap, a film's efficiency would be 2.3%."]}, "run_times": {"this_property": ["HSE06 single point with band energies (58 atoms, 18 k-points, bands at 7 k-points): 44 s on 32 vCPUs (Intel Xeon).", "r²SCAN+rVV10 single point with independent-particle optics (58 atoms, 36 k-points, 245 bands, k·p interpolation between the k-points): 65 s on 16 vCPUs (Intel Xeon).", "r²SCAN+rVV10 single point with independent-particle optics (58 atoms, 36 k-points, 1 k-point for the optics, 93 empty bands): 44 s on 16 vCPUs (Intel Xeon).", "Together these used 53 vCPU-minutes."]}}